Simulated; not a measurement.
{"formula": "CuAl2O4", "space_group": "Cm", "property": "magnetic ground state among collinear orders", "method": {"name": "r²SCAN", "program": "dft", "known_error": "On oxides and halides that come out as metals without a U in our tests, it told rightly whether a magnet has a net moment or is an antiferromagnet in 25 of 44, and gave moments to 32 of 38 that have no magnetic order. Its competing phases and elements may have used any of our builds. Put on one zero, their energies agreed within 0.13 meV per atom in nine of ten, but about one magnetic run in fifty ended in another state."}, "notes": ["The moments are spins alone, and a site's is that within a sphere whose radius is about 0.4 of its atom's shortest bond.", "A label such as Cu2 counts that element's sites, in the structure's order.", "Without a U, r²SCAN can turn an insulating oxide or halide with moments into a metal.", "r²SCAN can give a metal moments that are too large, or that the real one lacks, and can choose the wrong order."], "caution": "Some of these results are doubtful; see the notes after them.", "structure": {"cell": {"a": 9.816, "b": 5.712, "c": 19.043, "beta": 100.62}, "sites": [["Cu", "2a", 0, 0, 0], ["Cu", "2a", 0.0638, 0, 0.1851], ["Cu", "2a", 0.1443, 0, 0.4678], ["Cu", "2a", 0.2431, 0, 0.7483], ["Cu", "2a", 0.487, 0, 0.4963], ["Cu", "2a", 0.6534, 0, 0.9696], ["Cu", "2a", 0.7329, 0, 0.2445], ["Cu", "2a", 0.8989, 0, 0.7186], ["Al", "2a", 0.0232, 0, 0.5909], ["Al", "2a", 0.2669, 0, 0.3388], ["Al", "2a", 0.3072, 0, 0.9318], ["Al", "2a", 0.3981, 0, 0.2154], ["Al", "2a", 0.5314, 0, 0.0929], ["Al", "2a", 0.5525, 0, 0.6826], ["Al", "2a", 0.7784, 0, 0.8415], ["Al", "2a", 0.7976, 0, 0.4341], ["Al", "4b", 0.0144, 0.2518, 0.3404], ["Al", "4b", 0.0242, 0.2456, 0.8414], ["Al", "4b", 0.269, 0.2456, 0.5911], ["Al", "4b", 0.2806, 0.2524, 0.0912], ["O", "2a", 0.0752, 0, 0.7862], ["O", "2a", 0.0808, 0, 0.2932], ["O", "2a", 0.2058, 0, 0.6434], ["O", "2a", 0.2321, 0, 0.1457], ["O", "2a", 0.3207, 0, 0.5361], ["O", "2a", 0.341, 0, 0.029], ["O", "2a", 0.4491, 0, 0.3915], ["O", "2a", 0.4673, 0, 0.8962], ["O", "2a", 0.5639, 0, 0.2841], ["O", "2a", 0.5877, 0, 0.7823], ["O", "2a", 0.7119, 0, 0.6468], ["O", "2a", 0.7195, 0, 0.1441], ["O", "2a", 0.8312, 0, 0.0366], ["O", "2a", 0.8333, 0, 0.5341], ["O", "2a", 0.9544, 0, 0.3979], ["O", "2a", 0.9614, 0, 0.8941], ["O", "4b", 0.0912, 0.2274, 0.5354], ["O", "4b", 0.1008, 0.2737, 0.0372], ["O", "4b", 0.2013, 0.2446, 0.3985], ["O", "4b", 0.2088, 0.2593, 0.8966], ["O", "4b", 0.3381, 0.2174, 0.2791], ["O", "4b", 0.3463, 0.2728, 0.7859], ["O", "4b", 0.4544, 0.2582, 0.6471], ["O", "4b", 0.4559, 0.2153, 0.1495]], "relaxed_in": "r²SCAN", "starting_structure": "a calculated one from the Materials Project"}, "values": {"magnetic_order": "ferromagnetic", "kind_of_order_is_decided_in_this_method": false, "net_moment_μB_per_formula_unit": 1.0, "magnetisation_T": 0.18, "site_moments_μB": {"Cu2": 0.59, "Cu1": 0.54, "Cu8": 0.79, "Cu7": 0.64, "Cu6": 0.79, "Cu5": 0.51, "Cu4": 0.5, "Cu3": 0.82, "O12": 0.08, "O24": 0.04, "O4": 0.08, "O20": 0.05, "O8": 0.05, "O23": 0.05, "O11": 0.05, "O19": 0.05, "O15": 0.05, "O18": 0.2, "O13": 0.19, "O17": 0.19, "O5": 0.19, "O22": 0.18, "O1": 0.19, "O21": 0.05, "O9": 0.04}, "spin_polarisation_at_fermi_level_percent": -100, "whole_band_gap_of_the_insulating_spin_eV": 3.63, "list_of_orders": [{"order": "parallel spins", "energy_meV_per_magnetic_atom": 0}, {"order": "spins opposed in none of the Cu2–Cu7 pairs at 3.39 Å, none of the Cu1–Cu2 pairs at 3.46 Å, all of the Cu3–Cu4 pairs at 5.25 Å and all of the Cu4–Cu6 pairs at 5.26 Å", "energy_meV_per_magnetic_atom": 0.4}, {"order": "spins opposed in all of the Cu2–Cu7 pairs at 3.39 Å, all of the Cu1–Cu2 pairs at 3.46 Å, none of the Cu3–Cu4 pairs at 5.25 Å and none of the Cu4–Cu6 pairs at 5.26 Å", "energy_meV_per_magnetic_atom": 1.6}]}, "ground_state": {"method": "r²SCAN", "program": "dft", "energy_above_hull_meV_per_atom": 71}, "notes_on_the_results": {"notes": ["By their coarse meshes of k-points, the list's energies can be several meV off.", "The polarisation is averaged over about 0.1 eV, and is negative since it favours the minority spin.", "The crystal's relaxation began in space group R3m with 56 atoms in the primitive cell, and didn't keep that symmetry.", "Another structure of this formula, one from the Materials Project in space group Cm too but with its atoms arranged differently, lies 6 meV per atom below the crystal.", "The magnetic order is undecided, since the lowest states are too close to rank with confidence. One of them has a net moment of 0.5 μB per formula unit, and the values are for another.", "This is the lowest state found from 66 collinear starts. The list's distances and energies, per Cu, are from rougher runs with fewer k-points, on one structure close to the final one. With the two compared states relaxed and with the full k-points, the best other state lies 0.3 meV per Cu higher. The list leaves out further states, from +2.7 up.", "The starting structure's symmetry leaves electrons in a partly filled degenerate level, so strains that split it were tried too, and led to this state.", "Parallel spins gain 11.4 meV per Cu on leaving the crystal's symmetry, under which the electrons share a degenerate level's orbitals equally. That comes from filling some of those orbitals rather than others, together with the distortion, and mostly from the filling if the atoms hardly move.", "The ground state's Fermi level lies about 0.9 eV below a gap of about 2.3 eV, with 8 holes between them for every 56 atoms. It is a half-metal, with its gap in the majority spin."]}}